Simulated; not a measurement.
{"formula": "Cu6SnWSe8", "space_group": "F-43m", "property": "orbital make-up of the electronic states", "method": {"name": "r²SCAN, with Löwdin's projections of the states", "program": "our DFT code", "known_error": "In our tests on 61 crystals, our DFT code and VASP agreed within 0.05 eV on a centre and 1 point on a share nine times in ten, but another choice of orbitals often changes a share by 10 to 60% of itself, and typically moves a centre by 0.1 eV, or by 0.3 for an early metal's d and 0.7 for a metal's p."}, "notes": ["Our DFT code projects the states on free atoms' orbitals, made orthogonal by Löwdin's method, and our own script averages over energy, so counts and shares are approximate.", "A shell's centre is the mean energy of the middle 80% of its filled states, over all its element's atoms, and its marks are the means around their 10% and 90% points. Its count includes its share of the bonds, so a formally empty shell has one too.", "Energies are from the valence-band top, and states are counted down to −12 eV, or −17 for Sn 5s, Sn 5p, W 5d and Se 4p. A shell may have gaps between its marks, so its centre is a mean and needn't be a level. Weight in a distant band can pull a mark far out, and the centre too.", "The shares of the highest filled and the lowest empty state are means over any states that are degenerate with them. Those within 0.3 eV can differ, since a flatter band nearby can outweigh that state.", "The rest of the states lies in shells that aren't named, such as most elements' outer s, or in no orbital, as between the atoms. Most metals' empty p shells aren't projected on, so their neighbours' counts and shares take in part of that weight.", "These states are calculated without spin–orbit coupling, which would split Se 4p, Sn 5p and W 5d, and could mix or swap the make-up of the band edges.", "The remaining notes are on the crystal's structure and ground state.", "The ground state's band edges weren't searched for again with spin–orbit coupling, so its gap with that may be too wide. The ground state's two gaps alone don't show whether spin–orbit coupling has inverted the bands.", "r²SCAN puts Cu's and Ag's filled d levels too high, so such a compound's gap is typically 0.6 to 1.1 eV too narrow, and can close."], "structure": {"cell": {"a": 11.293}, "sites": [["Cu", "24f", 0.2468, 0, 0], ["Sn", "4c", 0.25, 0.25, 0.25], ["W", "4a", 0, 0, 0], ["Se", "16e", 0.3816, 0.3816, 0.3816], ["Se", "16e", 0.8775, 0.8775, 0.8775]], "relaxed_in": "r²SCAN", "starting_structure": "a calculated one from the Open Quantum Materials Database"}, "values": {"filled_shells": {"Cu 3d": {"electrons_per_atom": 9.7, "centre_eV": -2.36, "lower_mark_eV": -4.0, "upper_mark_eV": -1.1}, "Sn 5s": {"electrons_per_atom": 1.3, "centre_eV": -8.28, "lower_mark_eV": -14.0, "upper_mark_eV": -4.6}, "Sn 5p": {"electrons_per_atom": 2.0, "centre_eV": null, "lower_mark_eV": null, "upper_mark_eV": -1.5}, "W 5d": {"electrons_per_atom": 5.0, "centre_eV": -4.0, "lower_mark_eV": null, "upper_mark_eV": -1.5}, "Se 4p": {"electrons_per_atom": 4.6, "centre_eV": -3.72, "lower_mark_eV": -5.7, "upper_mark_eV": -0.9}}, "shares_within_0.3_eV_of_the_valence_band_top_percent": {"Se 4p": 51, "Cu 3d": 41, "W 5d": 4, "Sn 5p": 1, "the rest": 4}, "shares_within_0.3_eV_of_the_conduction_band_bottom_percent": {"Se 4p": 45, "Sn 5s": 25, "Cu 3d": 11, "Sn 5p": 1, "W 5d": 1, "the rest": 17}, "shares_of_the_highest_filled_state_percent": {"Se 4p": 51, "Cu 3d": 40, "W 5d": 5, "Sn 5p": 1, "the rest": 4}, "shares_of_the_lowest_empty_state_percent": {"Se 4p": 39, "Sn 5s": 28, "Cu 3d": 9, "the rest": 23}}, "ground_state": {"method": "r²SCAN", "program": "our DFT code", "energy_above_hull_meV_per_atom": 0, "magnetic_order": "none"}, "notes_on_the_results": {"notes": ["Part of Sn 5p lies far down, among the s bands, which pull its lower mark down to −13.4 eV, and can pull its centre too, which comes out at −5.44 eV, so neither is given as a value.", "Part of W 5d lies far down, among the s bands, which pull its lower mark down to −8.0 eV, so that isn't given as a value."]}, "run_times": {"this_property": ["Our DFT code, r²SCAN single point with density of states (16 atoms, 5×5×5 k-mesh, 9×9×9 k-mesh for the density of states): 31 s on 16 vCPUs (AMD EPYC)."]}}